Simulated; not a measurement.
{"formula": "Ca19In8N7", "space_group": "Fm-3m", "property": "surface energy and work function", "of": {"face": "(1 0 0)", "terminations": ["5 Ca, with In4N at 0.16 Å beneath it as cut", "Ca9N5, with 5 Ca at 2.41 Å beneath it as cut"]}, "method": {"name": "r²SCAN on a slab", "program": "dft", "known_error": "In our r²SCAN tests on four faces of Fe and Ni, work functions were 0.25 to 1.0 eV too low, and Fe's mean surface energy matched measurement; other magnets' are untested."}, "notes": ["The slab was started in the crystal's magnetic order, and no other was tried at the face.", "The surface stress is rough: in our test on one face of a metal, it went from 0.8 to 1.9 N/m with the mesh and the thickness.", "The cut breaks 14.9 Ca–In (3.50 to 3.64 Å) and 5.6 Ca–N (2.40 to 2.55 Å) bonds per nm², for the two new faces together.", "The slab's two sides differ, so its energy and stress are their means, and any pair of numbers is in the order of the terminations.", "The slab is bare and stoichiometric. A learned potential (PET-OMat) chose its cut and starting positions, from which r²SCAN relaxed it, with its middle held. A reconstruction may have been missed, and no other thickness was tried."], "caution": "The crystal's structure or ground state is in some doubt; see the notes after the results.", "values": {"mean_surface_energy_J_per_m2": 0.71, "work_function_eV": [3.03, 2.75], "mean_tensile_surface_stress_averaged_over_directions_N_per_m": 1.1, "outer_atoms_move_out_from_slab_middle_A": [{"Ca": 0.0}, {"Ca": {"least": -0.12, "greatest": 0.35}, "N": -0.11}]}, "structure": {"cell": {"a": 14.675}, "sites": [["Ca", "4a", 0, 0, 0], ["Ca", "24e", 0.3337, 0, 0], ["Ca", "48h", 0, 0.1635, 0.1635], ["In", "32f", 0.3246, 0.3246, 0.3246], ["N", "4b", 0.5, 0.5, 0.5], ["N", "24e", 0.174, 0, 0]], "relaxed_in": "r²SCAN", "starting_structure": "a calculated one from the Materials Project", "slab": {"atoms": 68, "thickness_A": 14.7, "surface_cell": {"a": 10.38, "b": 10.38, "gamma": 90.0}}}, "ground_state": {"method": "r²SCAN", "program": "dft", "energy_above_hull_meV_per_atom": 0, "magnetic_order": "ferromagnetic", "kind_of_order_is_decided_in_this_method": false}, "notes_on_the_results": {"notes": ["Another cut of this face gives 0.77 J/m².", "The remaining notes are on the crystal's structure and ground state.", "The magnetic order is undecided, since no order with opposed spins was tried. DFT often gives a metal weak moments that the real one lacks, so this one's may not be real.", "The ground state's bands, in r²SCAN, touch or overlap only slightly, and that functional can close a real gap."]}, "run_times": {"this_property": ["The learned potential PET-OMat, first guess at the structure, which DFT may not use (34 atoms): 14 s on 4 vCPUs (AMD EPYC).", "The learned potential PET-OMat, screening and relaxations of candidate slabs, 4 runs: from 47 s (at most 96 atoms, 1 face) to 3.7 min (at most 144 atoms, 4 faces) on 16 vCPUs (AMD EPYC), summing to 7.2 min.", "r²SCAN relaxation in a fixed cell, 4 runs (68 atoms, spin-polarised, cell with vacuum): from 2.5 min (16 k-points, 5 steps) to 5.2 min (12 k-points, 6 steps) on 16 vCPUs (AMD EPYC), summing to 13 min.", "r²SCAN single point, 8 runs: from 75 s (34 atoms, 324 k-points) to 11 min (34 atoms, 312 k-points, spin-polarised) on 16 vCPUs (AMD EPYC), summing to 39 min.", "Together these used 16 vCPU-hours.", "These runs were for 4 cuts of its faces together."]}}